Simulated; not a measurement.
{"reaction": "[Hf(C₅H₇O₂)(OH)(H₂O)₄]²⁺ + C₅H₈O₂ ⇌ [Hf(C₅H₇O₂)₂(H₂O)₄]²⁺ + H₂O", "what": "Exchange of hydroxide, oxide or water for C₅H₈O₂, to give Hf(IV) with 2 × acetylacetonate, at a net charge of +2", "ligand": {"name": "acetylacetonate", "as_a_neutral_molecule": "C₅H₈O₂", "SMILES_without_its_movable_protons,_and_with_its_donors_numbered": "CC(=[O:1])[CH-:3]C(C)=[O:2]"}, "about": "An equilibrium in water at 25 °C and infinite dilution, of the sort that decides what wet etches, cleans and polishes dissolve and keep in solution. A complex here has one central atom, and is given in its lowest form found, with whatever number of bound waters that has. Ions and ligands are crossed to fill series, so many of these species would really precipitate, polymerise or react further, or form too slowly to be seen, and none of that is considered.", "series": ["Exchange of hydroxide, oxide or water for C₅H₈O₂, to give M(IV) with 2 × acetylacetonate, at a net charge of +2", "Exchange of hydroxide, oxide or water for L, with a charge of 0, to give Hf(IV) with 2 × L, at a net charge of +2", "Exchange of hydroxide, oxide or water for C₅H₈O₂, to give Hf(IV) with n × acetylacetonate, at a net charge of +2", "Exchange of hydroxide, oxide or water for C₅H₈O₂, to give Hf(IV) with 2 × acetylacetonate, at a net charge of q"], "method": {"solvent": "There are two models of the water, both inside a continuum. The fuller one gives each solute 12 explicit outer waters, beyond any that are bound to its centre. The other has no outer waters. The continuum has no hydrogen bonds, and hydrates small or highly charged ions too weakly, so without outer waters a reaction that neutralises charge is often too favourable by many powers of ten.", "structures": "The learned potential OrbMol-v2, with a cheap continuum and corrections from DFT, searched the number of bound waters, the donors, the protons' places, the shape and the conformation. The lowest forms were then relaxed in B3LYP-D4 by PySCF, in C-PCM water with SMD's radii, with def2-SVP on H to F, def2-TZVP on heavier atoms (less the main groups' f functions), and diffuse functions on N, chalcogens and halogens. They were ranked by their free energy in ωB97M-V, the main method, less 8 kJ/mol for each bound water, which is our estimate of its gain from outer waters. The lowest was given outer waters, as were any close second and any likely form with one or two more bound waters, which may last only among outer ones. The lowest of those was then taken, by that method and the potential's vibrations, or by DFT's own where those were in doubt. It's used in every method. The model with no outer waters uses the form from which that cluster was begun, which needn't be its own lowest. Except under its clusters, a species is described below as it is with no outer waters.", "outer_waters": "The learned potential searched about 250 arrangements of the outer waters on that form, and B3LYP-D4 relaxed the whole of the likeliest cluster in which the solute keeps its protons and ligands. Its vibrations are from one-sided differences of DFT's forces, less the potential's estimate of their anharmonic error. A solute X has the chemical potential of X(H₂O)₁₂, less that of (H₂O)₁₂ at a twelfth of the liquid's concentration. One minimum so stands for the liquid's many arrangements. Bound waters may come off as it relaxes, which leaves more than 12 outer ones, and those further ones are subtracted at water's own chemical potential. The solute's conformation isn't searched again among the waters, so it may keep an inner hydrogen bond that they would really open. A free ligand, or an ion with only water's ligands, usually has the mean of two or three independent searches. Any CCSD(T) value with outer waters is ωB97M-V's, plus what CCSD(T) changes in the reaction without them, in which each proton is for this counted as H₃O⁺ less H₂O. There is none if a species has another form among the waters.", "free_energies": "All methods share the terms for nuclear motion: a rigid rotor with B3LYP-D4's unscaled harmonic vibrations, from differences of its forces, with Grimme's free-rotor entropy for modes under about 100 cm⁻¹. Small imaginary wavenumbers, which waters' nearly free turns often give, count as real. The terms include the spin's multiplicity and the symmetry number, which for a complex and its clusters is that of its donors on the nearest ideal polyhedron, halved if it's chiral and its ligand isn't. A linear complex has the whole molecule's, if that is larger. Other forms, conformers and orbital degeneracy aren't counted. Solutes are at 1 mol/L, and water is the pure liquid.", "stand_ins": "So it searched again, with a closed-shell element standing in for the centre, for the outer waters of [Hf(C₅H₇O₂)(OH)(H₂O)₄]²⁺, and for the outer waters of [Hf(C₅H₇O₂)₂(H₂O)₄]²⁺. DFT relaxed both results with the real element, and the second was taken if it was clearly lower or a new form.", "open_forms": "Where one of the free ligand's lowest forms was closed by a hydrogen bond from an acidic OH, its open conformers were searched too, and the lowest was also given outer waters, unless it lay far higher.", "energies": "Final energies are single points by PySCF, in the def2-TZVPD basis with density fitting, in SMD's continuum of water at 25 °C, with SMD18's radii for Br and I and at least 2 Å for each metal. Elements past Kr have def2's scalar-relativistic core potentials, and there is no other relativity, no spin–orbit coupling and no counterpoise correction. The second continuum is C-PCM, with 1.2 times the van der Waals radii (1.32 Å for H, and at least 2.4 Å for metals) and no surface tensions. The values in a vacuum are on the same structures. There most ions with two or more negative charges don't bind their last electrons, which only the basis holds in.", "water": "With outer waters, a water molecule's chemical potential is the step from (H₂O)₁₂ to (H₂O)₁₃, by the means of about 16 searches of each. Without them, it's that of one molecule in the continuum, at 55.34 mol/L.", "properties": "Charges, spins and Wiberg's bond orders are of ωB97M-V's orbitals in SMD, in intrinsic atomic orbitals that are built on the free atoms' Hartree–Fock orbitals. The frontier levels are that calculation's too, where the lowest empty one is often a diffuse state, and the dipole is about the centre of mass.", "tests": "Of 464 species that were searched again with twice the starts, 13 came out over 14 kJ/mol lower with outer waters, which is 2.5 powers of ten in a constant, and 13 as much higher. The largest fall was 25 kJ/mol. Of 925 searches of outer waters on ions that had several, 1 ended over 25 kJ/mol above their middle one, or the lower of two. Such a stray is left out, but wouldn't be noticed in a complex with a ligand, which nearly always has only one. In 189 reactions with no outer waters, ωB97M-V/def2-QZVPPD was 2.9 kJ/mol from the main method on average (4.2% of their free energies' mean size). In 189 reactions with no outer waters, ωB97M-V by Psi4 was 0.9 kJ/mol from the main method on average (1.3% of their free energies' mean size).", "runs": "The runs below include those on rival forms, whose warnings needn't apply to the forms that are used."}, "results": [{"model": "with 12 outer waters", "equation": "[Hf(C₅H₇O₂)(OH)(H₂O)₄]²⁺ + C₅H₈O₂ ⇌ [Hf(C₅H₇O₂)₂(H₂O)₄]²⁺ + H₂O", "known_error": "We found too few measured constants of this sort to check it. As a rough guide, this is the check of our binding constants. Against 553 binding constants that were measured, or follow from measured constants, ωB97M-V's values with 12 outer waters were 2.5 powers of ten off on average (50% of their mean size), with a mean error of +1.8.", "scatter": "Independent searches of one solute's outer waters scatter by about 6 kJ/mol, which here is a standard deviation of about 1.5 in the value.", "log₁₀ K of exchange": {"ωB97M-V": 2.9, "PBE0-D3(BJ)": 2.8, "r²SCAN-D4": 4.9}, "agreement": "The 3 methods agree in sign, and span 2.1, or 72% of ωB97M-V's value. They share the structures and the model of the water, whose errors aren't in that spread."}, {"model": "with no outer waters", "equation": "[Hf(C₅H₇O₂)(OH)(H₂O)₄]²⁺ + C₅H₈O₂ ⇌ [Hf(C₅H₇O₂)₂(H₂O)₄]²⁺ + H₂O", "known_error": "We found too few measured constants of this sort to check it. As a rough guide, this is the check of our binding constants. Against 553 binding constants that were measured, or follow from measured constants, ωB97M-V's values with no outer waters were 9.3 powers of ten off on average (185% of their mean size), with a mean error of +9.3.", "log₁₀ K of exchange": {"ωB97M-V": 5.5, "PBE0-D3(BJ)": 6.2, "r²SCAN-D4": 7.7, "LC-ωPBE-D3(BJ)": 3.7}, "agreement": "The 4 methods agree in sign, and span 4.0, or 73% of ωB97M-V's value. They share the structures and the model of the water, whose errors aren't in that spread.", "in_another_continuum": {"ωB97M-V in C-PCM": 7.1}}], "free_energy's_parts_kJ_per_mol": {"ωB97M-V energy in a vacuum": -192.1, "ωB97M-V SMD solvation": 119.5, "B3LYP-D4 nuclear motion, with spin and symmetry": 41.0, "total with no outer waters": -31.6, "ωB97M-V change to the model with outer waters": 15.3, "total with 12 outer waters": -16.3}, "species": [{"species": "[Hf(C₅H₇O₂)(OH)(H₂O)₄]²⁺", "spin": "singlet", "coordination_number": 7, "shape": "pentagonal bipyramidal", "opposite_each_other": ["H₂O and OH"], "bonds_to_the_centre": [{"donor": "carbonyl O of C₅H₇O₂", "B3LYP-D4_lengths_Å": [2.115, 2.126], "ωB97M-V_bond_orders": [0.55, 0.53]}, {"donor": "OH", "B3LYP-D4_lengths_Å": [1.925], "ωB97M-V_bond_orders": [1.07]}, {"donor": "H₂O", "B3LYP-D4_lengths_Å": [2.26, 2.263, 2.268, 2.305], "ωB97M-V_bond_orders": [0.38, 0.34, 0.37, 0.34]}], "ωB97M-V_charges_e": {"Hf": 1.76, "C₅H₇O₂": -0.28, "H₂O, on average": 0.22, "OH": -0.34}, "most_positive_proton": {"on": "O", "ωB97M-V_charge_e": 0.451, "B3LYP-D4_bond_length_Å": 0.972}, "ωB97M-V_levels_eV": {"highest filled": -9.416, "lowest empty": 0.064}, "ωB97M-V_dipole_D": 12.67, "ωB97M-V_SMD_solvation_energy_kJ_per_mol": -851.0, "B3LYP-D4_zero_point_energy_kJ_per_mol": 583.1, "symmetry_number": 1, "searched": {"relaxations by the learned potential": 220, "constitutions ranked by DFT": 23, "forms that DFT began to relax": 9}, "other_forms": [{"form": "[Hf(C₅H₇O₂)(OH)(H₂O)₅]²⁺", "spin": "singlet", "shape": "dodecahedral", "donors": {"carbonyl O of C₅H₇O₂": 2, "H₂O": 5, "OH": 1}, "free_energy_above_it_with_no_outer_waters_kJ_per_mol": {"ωB97M-V": 11.7, "PBE0-D3(BJ)": 18.6, "r²SCAN-D4": 11.6, "LC-ωPBE-D3(BJ)": 18.1}}], "forms_compared_with_outer_waters": {"about": "Each is from its own search, and as DFT left it. Their free energies are by ωB97M-V and the learned potential's vibrations, and are unsure by about 10 kJ/mol. ", "forms": [{"form": "[Hf(C₅H₇O₂)(OH)(H₂O)₄]²⁺", "spin": "singlet", "shape": "capped trigonal prismatic", "donors": {"carbonyl O of C₅H₇O₂": 2, "H₂O": 4, "OH": 1}, "free_energy_kJ_per_mol": 0}, {"form": "[Hf(C₅H₇O₂)(OH)(H₂O)₅]²⁺", "spin": "singlet", "shape": "dodecahedral", "donors": {"carbonyl O of C₅H₇O₂": 2, "H₂O": 5, "OH": 1}, "free_energy_kJ_per_mol": 6}]}, "its_clusters_with_outer_waters": [{"hydrogen_bonds_given_to_the_outer_waters": 9, "hydrogen_bonds_taken_from_them": 1, "ωB97M-V_charge_on_them_e": 0.66, "B3LYP-D4_bonds_to_the_centre_Å": {"carbonyl O of C₅H₇O₂": [2.14, 2.144], "OH": [2.014], "H₂O": [2.188, 2.202, 2.244, 2.263]}, "ωB97M-V_chemical_potential_less_that_with_no_outer_waters_kJ_per_mol": -54.2}]}, {"species": "C₅H₈O₂", "spin": "singlet", "the_ligands'_movable_protons_are_on": {"C": 1}, "ωB97M-V_most_negative_donor's_charge_e": -0.54, "ωB97M-V_levels_eV": {"highest filled": -9.901, "lowest empty": 1.082}, "ωB97M-V_dipole_D": 7.4, "ωB97M-V_SMD_solvation_energy_kJ_per_mol": -44.2, "B3LYP-D4_zero_point_energy_kJ_per_mol": 316.0, "symmetry_number": 1, "searched": {"relaxations by the learned potential": 352, "constitutions ranked by DFT": 4, "forms that DFT began to relax": 10}, "other_forms": [{"form": "C₅H₈O₂", "spin": "singlet", "the_ligands'_movable_protons_are_on": {"carbonyl O": 1}, "conformation": "closed by a hydrogen bond from an acidic OH to another of its oxygens", "free_energy_above_it_with_no_outer_waters_kJ_per_mol": {"ωB97M-V": 3.9, "PBE0-D3(BJ)": -8.3, "r²SCAN-D4": -13.5, "LC-ωPBE-D3(BJ)": 9.0}}], "forms_compared_with_outer_waters": {"about": "Each is from its own search, and as DFT left it. Their free energies are by ωB97M-V and the learned potential's vibrations, and are unsure by about 10 kJ/mol. ", "forms": [{"form": "C₅H₈O₂", "spin": "singlet", "the_ligands'_movable_protons_are_on": {"C": 1}, "free_energy_kJ_per_mol": 0}, {"form": "C₅H₈O₂", "spin": "singlet", "the_ligands'_movable_protons_are_on": {"carbonyl O": 1}, "conformation": "closed by a hydrogen bond from an acidic OH to another of its oxygens", "free_energy_kJ_per_mol": 12}]}, "its_clusters_with_outer_waters": [{"hydrogen_bonds_given_to_the_outer_waters": 0, "hydrogen_bonds_taken_from_them": 3, "ωB97M-V_charge_on_them_e": -0.15, "ωB97M-V_chemical_potential_less_that_with_no_outer_waters_kJ_per_mol": 18.3}, {"hydrogen_bonds_given_to_the_outer_waters": 0, "hydrogen_bonds_taken_from_them": 4, "ωB97M-V_charge_on_them_e": -0.21, "ωB97M-V_chemical_potential_less_that_with_no_outer_waters_kJ_per_mol": 12.7}, {"hydrogen_bonds_given_to_the_outer_waters": 0, "hydrogen_bonds_taken_from_them": 4, "ωB97M-V_charge_on_them_e": -0.19, "ωB97M-V_chemical_potential_less_that_with_no_outer_waters_kJ_per_mol": 14.8}]}, {"species": "[Hf(C₅H₇O₂)₂(H₂O)₄]²⁺", "spin": "singlet", "coordination_number": 8, "shape": "square antiprismatic", "bonds_to_the_centre": [{"donor": "carbonyl O of C₅H₇O₂", "B3LYP-D4_lengths_Å": [2.127, 2.127, 2.133, 2.14], "ωB97M-V_bond_orders": [0.54, 0.54, 0.53, 0.52]}, {"donor": "H₂O", "B3LYP-D4_lengths_Å": [2.285, 2.295, 2.306, 2.329], "ωB97M-V_bond_orders": [0.36, 0.35, 0.34, 0.33]}], "ωB97M-V_charges_e": {"Hf": 1.76, "C₅H₇O₂, on average": -0.3, "H₂O, on average": 0.21}, "most_positive_proton": {"on": "O", "ωB97M-V_charge_e": 0.444, "B3LYP-D4_bond_length_Å": 0.972}, "ωB97M-V_levels_eV": {"highest filled": -9.294, "lowest empty": 0.119}, "ωB97M-V_dipole_D": 8.99, "ωB97M-V_SMD_solvation_energy_kJ_per_mol": -744.9, "B3LYP-D4_zero_point_energy_kJ_per_mol": 849.3, "symmetry_number": 1.0, "searched": {"relaxations by the learned potential": 308, "constitutions ranked by DFT": 32, "forms that DFT began to relax": 9}, "other_forms": [{"form": "[Hf(C₅H₇O₂)₂(H₂O)₃]²⁺", "spin": "singlet", "shape": "capped trigonal prismatic", "donors": {"carbonyl O of C₅H₇O₂": 4, "H₂O": 3}, "free_energy_above_it_with_no_outer_waters_kJ_per_mol": {"ωB97M-V": 5.7, "PBE0-D3(BJ)": -2.4, "r²SCAN-D4": 4.9, "LC-ωPBE-D3(BJ)": 0.0}}], "B3LYP-D4_harmonic_wavenumbers_cm⁻¹": "38 41 42 56 69 91 94 96 108 113 116 134 144 157 162 165 167 176 185 193 202 211 220 224 229 231 238 252 262 267 271 296 300 320 339 381 426 430 431 433 441 452 456 545 548 573 575 598 629 634 642 668 672 676 682 824 826 967 968 970 970 1026 1027 1027 1028 1036 1036 1047 1053 1204 1207 1310 1316 1346 1348 1357 1357 1367 1371 1418 1419 1419 1419 1434 1435 1437 1438 1551 1566 1566 1567 1571 1579 1582 1599 3035 3035 3035 3036 3110 3110 3111 3111 3163 3163 3163 3164 3233 3234 3732 3734 3737 3739 3809 3810 3814 3817", "B3LYP-D4_atoms_Å": "Hf 0.000 0.000 0.000; C -3.850 1.804 1.382; C -2.506 1.816 0.722; O -1.966 0.666 0.522; C -1.899 3.020 0.337; C -0.707 3.063 -0.399; C -0.157 4.359 -0.910; O -0.029 2.010 -0.694; H -4.263 2.813 1.503; H -4.542 1.190 0.782; H -3.761 1.320 2.368; H -2.421 3.954 0.537; H -0.060 4.303 -2.006; H 0.857 4.501 -0.502; H -0.789 5.213 -0.638; C 1.007 2.463 3.572; C 1.305 1.765 2.281; O 0.397 0.956 1.858; C 2.511 1.978 1.601; C 2.876 1.249 0.460; C 4.230 1.409 -0.159; O 2.093 0.400 -0.106; H 1.822 3.130 3.880; H 0.826 1.712 4.357; H 0.076 3.042 3.457; H 3.232 2.674 2.027; H 4.850 2.136 0.380; H 4.738 0.431 -0.177; H 4.110 1.730 -1.207; O -0.504 -1.460 1.684; O -1.558 -1.345 -1.040; O 0.479 -0.137 -2.240; O 0.992 -2.069 -0.397; H -0.761 -1.037 2.521; H -1.159 -2.156 1.509; H -2.451 -1.318 -0.659; H -1.337 -2.278 -1.193; H -0.278 -0.247 -2.839; H 1.014 0.590 -2.600; H 1.329 -2.540 0.384; H 1.719 -2.061 -1.041", "its_clusters_with_outer_waters": [{"hydrogen_bonds_given_to_the_outer_waters": 8, "hydrogen_bonds_taken_from_them": 2, "ωB97M-V_charge_on_them_e": 0.54, "B3LYP-D4_bonds_to_the_centre_Å": {"carbonyl O of C₅H₇O₂": [2.146, 2.149, 2.168, 2.169], "H₂O": [2.225, 2.225, 2.311, 2.334]}, "ωB97M-V_chemical_potential_less_that_with_no_outer_waters_kJ_per_mol": -32.7}], "the_first_cluster's_B3LYP-D4_atoms_Å": "Hf 0.000 0.000 0.000; C -3.519 2.467 1.262; C -2.198 2.235 0.592; O -1.838 1.008 0.476; C -1.433 3.308 0.115; C -0.252 3.127 -0.624; C 0.469 4.302 -1.216; O 0.266 1.978 -0.850; H -3.777 3.532 1.319; H -4.305 1.926 0.711; H -3.486 2.041 2.279; H -1.813 4.319 0.249; H 0.567 4.158 -2.304; H 1.490 4.337 -0.801; H -0.042 5.251 -1.014; C 1.341 2.782 3.270; C 1.535 1.899 2.074; O 0.534 1.172 1.744; C 2.760 1.877 1.387; C 3.018 0.982 0.341; C 4.377 0.905 -0.287; O 2.135 0.174 -0.125; H 2.237 3.369 3.506; H 1.067 2.161 4.139; H 0.495 3.462 3.077; H 3.565 2.521 1.735; H 5.085 1.611 0.165; H 4.764 -0.121 -0.187; H 4.289 1.110 -1.366; O -0.498 -1.185 1.816; O -1.821 -1.243 -0.692; O 0.141 -0.236 -2.208; O 0.902 -2.126 -0.342; H 0.232 -1.246 2.498; H -0.926 -2.077 1.749; H -2.584 -1.261 -0.045; H -1.654 -2.178 -0.906; H -0.095 -1.101 -2.634; H 0.975 0.085 -2.647; H 1.413 -2.476 0.436; H 1.572 -2.121 -1.083; O 2.420 -0.683 -5.863; H 1.700 -0.388 -6.442; H 2.142 -1.573 -5.537; O -2.967 -0.970 -3.331; H -2.717 -0.909 -2.387; H -3.854 -1.361 -3.331; O 4.546 -2.876 -0.252; H 4.003 -2.657 -1.048; H 5.009 -3.697 -0.473; O -0.927 -4.008 -1.009; H -0.690 -4.925 -1.213; H -0.092 -3.542 -0.765; O 1.705 -3.038 -4.630; H 1.748 -3.905 -5.060; H 0.770 -2.922 -4.334; O 1.595 -1.388 3.441; H 1.459 -1.853 4.280; H 2.075 -2.028 2.862; O -1.835 -3.533 1.597; H -1.711 -4.251 2.235; H -1.579 -3.893 0.717; O -3.787 -1.639 1.057; H -3.825 -0.967 1.755; H -3.263 -2.377 1.440; O 2.813 -2.136 -2.246; H 2.526 -2.621 -3.053; H 2.860 -1.199 -2.540; O 2.553 -3.113 1.554; H 2.419 -4.050 1.761; H 3.354 -3.076 0.965; O -0.684 -2.517 -3.458; H -0.834 -3.162 -2.737; H -1.564 -2.109 -3.628; O 2.450 0.381 -3.379; H 2.901 1.234 -3.294; H 2.461 0.134 -4.340"}], "run_times": ["a search by a learned potential (OrbMol-v2, with a cheap continuum), with single points and forces by B3LYP-D4 in C-PCM water in PySCF, 2 runs (35 to 47 atoms): 844 to 1,891 s each on 16 vCPUs (AMD EPYC, Intel Xeon).", "relaxation of the likeliest forms by B3LYP-D4 in C-PCM water, in PySCF, 2 runs (32 to 44 atoms): 1,072 to 1,557 s each on 16 vCPUs (AMD EPYC).", "a search by a learned potential (OrbMol-v2, with a cheap continuum), with single points by B3LYP-D4 in C-PCM water in PySCF, 2 runs (3 to 15 atoms): 18 to 187 s each on 8 vCPUs (AMD EPYC).", "relaxation of the likeliest forms by B3LYP-D4 in C-PCM water, in PySCF, 3 runs (3 to 15 atoms): 17 to 230 s each on 4 vCPUs (AMD EPYC).", "vibrations by B3LYP-D4 in C-PCM water, in PySCF, 3 runs (3 to 15 atoms): 5 to 261 s each on 4 vCPUs (AMD EPYC).", "def2-TZVPD single points in PySCF, in four functionals in SMD water, and in ωB97M-V also in C-PCM and a vacuum, 7 runs (3 to 15 atoms): 11 to 232 s each on 4 vCPUs (AMD EPYC, Intel Xeon).", "def2-TZVPD single points in PySCF, in four functionals in SMD water, and in ωB97M-V also in C-PCM and a vacuum, 4 runs (29 to 32 atoms): 951 to 1,168 s each on 8 vCPUs (AMD EPYC, Intel Xeon).", "vibrations by B3LYP-D4 in C-PCM water, in PySCF, 2 runs (29 to 32 atoms): 1,335 to 2,005 s each on 16 vCPUs (AMD EPYC).", "a search of outer waters by a learned potential (OrbMol-v2, with a cheap continuum), 9 runs (51 to 77 atoms): 573 to 1,474 s each on 32 vCPUs (AMD EPYC, Intel Xeon).", "relaxation with outer waters by B3LYP-D4 in C-PCM water, in PySCF, 6 runs (65 to 77 atoms): 774 to 2,215 s each on 32 vCPUs (AMD EPYC, Intel Xeon).", "a search of outer waters by a learned potential (OrbMol-v2, with a cheap continuum), with a closed-shell stand-in for the centre, 3 runs (65 to 77 atoms): 2,408 to 3,654 s each on 32 vCPUs (AMD EPYC).", "def2-TZVPD single points in PySCF, in three functionals in SMD water, 2 runs (65 to 68 atoms): 1,404 to 1,474 s each on 32 vCPUs (AMD EPYC).", "vibrations with outer waters by B3LYP-D4 in C-PCM water, in PySCF, 16 runs (51 to 77 atoms): 1,155 to 9,583 s each on 32 vCPUs (AMD EPYC, Intel Xeon).", "a search by a learned potential (OrbMol-v2, with a cheap continuum), with single points and forces by B3LYP-D4 in C-PCM water in PySCF (15 atoms): 188 s on 8 vCPUs (AMD EPYC).", "relaxation with outer waters by B3LYP-D4 in C-PCM water, in PySCF, 6 runs (51 atoms): 490 to 779 s each on 16 vCPUs (AMD EPYC, Intel Xeon).", "def2-TZVPD single points in PySCF, in three functionals in SMD water, 6 runs (51 atoms): 824 to 1,253 s each on 16 vCPUs (AMD EPYC).", "def2-TZVPD single points in PySCF, in four functionals in SMD water, and in ωB97M-V also in C-PCM and a vacuum, 4 runs (38 to 41 atoms): 1,087 to 1,427 s each on 16 vCPUs (AMD EPYC).", "vibrations by B3LYP-D4 in C-PCM water, in PySCF, 3 runs (38 to 41 atoms): 1,067 to 2,927 s each on 32 vCPUs (AMD EPYC, Intel Xeon).", "def2-TZVPD single points in PySCF, in three functionals in SMD water (77 atoms): 1,730 s on 60 vCPUs (Intel Xeon)."]}